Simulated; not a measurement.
{"material": "amorphous DyLaO₃ on GaN", "family": "amorphous insulators on GaN and silicon carbide", "design": {"channel": "GaN", "host": "La", "guest": "Dy", "share": 0.5, "nitrogen": 0}, "what": "one cell of amorphous DyLaO₃", "formula": "Dy19La19O57", "method": "Quenched from the melt with the learned potential PET-MAD, which also gave the vibrations, and relaxed with its cell in r²SCAN (our DFT code). The gap with vibrations is from one snapshot, so its difference from the gap at rest is noisy. A gap is at Γ. It passes over one filled level for every 20 anions, and up to as many empty ones that are spread over fewer than ten atoms. The optical permittivity is from r²SCAN in VASP.", "check_against_measurements": {"summary": "Barriers for holes were compared with 18 photoemission values from three groups, mostly of simple oxides on GaN. A change of insulator within one group's values was 0.63 eV off, against 1.03 eV for predicting no change, but among the metal oxides alone it was hardly better than predicting no change. Barriers for electrons failed the same check (1.6 eV off, no better than no change), and oxynitrides, the interface's own dipole and the other properties are unchecked.", "properties": {"barrier for holes": {"bar": "missed, with an error in a change of 0.63 eV, where 0.5 was allowed and predicting no change gives 1.03", "least_change_taken_as_resolved": "0.65 eV"}}, "failed": {"barrier for electrons": "an error in a change of 1.63 eV, against a bar of 0.50 and 1.60 for predicting no change"}}, "known_limit": "Against 12 measured cases on GaN and SiC, ten of this method's conduction edges were within about 0.8 eV, as often high as low. MgO's was about 3 eV too low, and that of an oxide of Al and Ti 1.5 eV too high. So a change in the barrier for electrons between insulators was no better than predicting none. Where our DFT code holds a lanthanide's 4f shell in the core, it uses pslibrary's PAW files with an added f projector. That projector was set by agreement with VASP, so a repeat in VASP isn't wholly independent.", "caveats": ["The learned potential treated Dy as Y. DFT has Dy with its 4f shell in the core, so the edges leave out any 4f levels.", "By our own rule, a cell is partly crystallised if its cations' strongest Bragg peak is over half a perfect crystal's. Glassy ones have 0.15 to 0.4 of it, and some lie between.", "The hybrid's gaps of these glasses can miss those of real films by about 2 eV either way. Silica's is 9.9 eV against a measured 8.9 (Afanas'ev and Stesmans, 2000), and MgO's barriers on GaN are 2.3 eV for holes and 0.1 for electrons, against a measured 1.2 and 2.8 (Supardan and colleagues, 2019)."], "quench_ps": 13.8, "partly_crystallised": false, "density_g_cm3": 6.826, "optical_permittivity_zz": 3.952, "gap_ev": {"r2scan": 3.741, "hse06": 4.725, "dielectric_dependent_pbe0": 5.485, "dielectric_dependent_pbe0_with_vibrations": 5.335}, "cations": {"Dy": {"anions_around": 5.526, "median_bond_angstrom": 2.258}, "La": {"anions_around": 6.316, "median_bond_angstrom": 2.464}}, "largest_force_left_ev_angstrom": 0.023, "structure_from_learned_potential": {"lattice_angstrom": [[11.743, 0.0, 0.0], [0.0, 11.743, 0.0], [0.0, 0.0, 11.743]], "sites_fractional": [["O", 0.4728, 0.7457, 0.7187], ["La", 0.3824, 0.3315, 0.476], ["La", 0.2277, 0.0622, 0.3056], ["O", 0.7376, 0.6576, 0.781], ["Dy", 0.207, 0.3625, 0.204], ["Dy", 0.3715, 0.5848, 0.698], ["O", 0.8787, 0.5111, 0.1253], ["O", 0.0001, 0.8506, 0.7203], ["O", 0.4702, 0.5189, 0.8505], ["O", 0.4425, 0.1413, 0.4174], ["Dy", 0.5611, 0.3799, 0.749], ["O", 0.6006, 0.7247, 0.2526], ["La", 0.7542, 0.9413, 0.0987], ["O", 0.2553, 0.976, 0.9523], ["La", 0.6574, 0.5029, 0.4697], ["Dy", 0.7624, 0.6511, 0.1767], ["Dy", 0.9851, 0.1327, 0.0744], ["O", 0.3798, 0.0327, 0.1693], ["Dy", 0.8683, 0.5201, 0.744], ["O", 0.0948, 0.1656, 0.9198], ["La", 0.4004, 0.8757, 0.8625], ["Dy", 0.901, 0.6866, 0.4733], ["O", 0.4997, 0.2495, 0.6296], ["O", 0.4262, 0.7278, 0.0153], ["O", 0.9086, 0.2797, 0.1782], ["O", 0.7033, 0.691, 0.5143], ["O", 0.9786, 0.9204, 0.9665], ["O", 0.723, 0.4214, 0.6538], ["La", 0.3527, 0.1415, 0.7095], ["O", 0.5713, 0.9351, 0.9912], ["Dy", 0.9761, 0.9143, 0.3197], ["O", 0.2571, 0.6894, 0.5913], ["O", 0.1342, 0.6663, 0.0916], ["O", 0.773, 0.1148, 0.4681], ["O", 0.033, 0.1133, 0.6656], ["O", 0.7433, 0.1409, 0.6884], ["O", 0.6307, 0.2845, 0.8903], ["O", 0.1578, 0.4158, 0.0181], ["La", 0.2888, 0.5767, 0.9767], ["La", 0.5927, 0.0861, 0.5524], ["Dy", 0.1121, 0.6882, 0.7237], ["Dy", 0.0941, 0.2235, 0.5228], ["O", 0.7565, 0.9056, 0.752], ["O", 0.3154, 0.2579, 0.8523], ["O", 0.5641, 0.8901, 0.5205], ["La", 0.8835, 0.9941, 0.6128], ["O", 0.1257, 0.9163, 0.202], ["Dy", 0.012, 0.5331, 0.0069], ["La", 0.2888, 0.1609, 0.0195], ["O", 0.2383, 0.2753, 0.6195], ["O", 0.6486, 0.5241, 0.0674], ["O", 0.5226, 0.4162, 0.3621], ["O", 0.8096, 0.3403, 0.4095], ["O", 0.8517, 0.8688, 0.4691], ["O", 0.3847, 0.277, 0.1688], ["La", 0.1218, 0.3339, 0.8055], ["Dy", 0.5067, 0.1429, 0.2425], ["O", 0.8231, 0.8168, 0.2438], ["O", 0.2098, 0.525, 0.7867], ["O", 0.9222, 0.4095, 0.8891], ["Dy", 0.1343, 0.8435, 0.0322], ["O", 0.1517, 0.1778, 0.1598], ["O", 0.2156, 0.2671, 0.3777], ["O", 0.4792, 0.4825, 0.5951], ["La", 0.1909, 0.6648, 0.2885], ["Dy", 0.8203, 0.2765, 0.5866], ["La", 0.1076, 0.997, 0.8022], ["O", 0.6483, 0.2588, 0.1912], ["La", 0.4601, 0.8482, 0.1768], ["O", 0.6241, 0.9888, 0.2597], ["O", 0.2779, 0.9539, 0.688], ["O", 0.9698, 0.6085, 0.6215], ["La", 0.7684, 0.3371, 0.0245], ["O", 0.5111, 0.0213, 0.7414], ["Dy", 0.9235, 0.4349, 0.2883], ["O", 0.8882, 0.0442, 0.2138], ["La", 0.5033, 0.4356, 0.1749], ["O", 0.0658, 0.0542, 0.424], ["O", 0.2227, 0.755, 0.8722], ["O", 0.0991, 0.4847, 0.2963], ["O", 0.9778, 0.6427, 0.8597], ["La", 0.6637, 0.083, 0.8585], ["Dy", 0.6825, 0.8412, 0.3763], ["La", 0.6001, 0.6548, 0.933], ["Dy", 0.6459, 0.7834, 0.6617], ["O", 0.8139, 0.5739, 0.3481], ["Dy", 0.7896, 0.1837, 0.2938], ["O", 0.9834, 0.3435, 0.6281], ["O", 0.335, 0.8273, 0.3412], ["O", 0.8058, 0.1288, 0.0002], ["O", 0.044, 0.7438, 0.3756], ["Dy", 0.8709, 0.7955, 0.8579], ["O", 0.3236, 0.5192, 0.1811], ["La", 0.3578, 0.8441, 0.5388], ["O", 0.7643, 0.7534, 0.0136]]}, "structure_after_r2scan": {"lattice_angstrom": [[11.78, -0.217, 0.143], [-0.217, 11.739, -0.092], [0.143, -0.092, 11.685]], "sites_fractional": [["O", 0.4733, 0.7403, 0.7236], ["La", 0.383, 0.326, 0.4793], ["La", 0.2305, 0.0642, 0.3017], ["O", 0.733, 0.6637, 0.7815], ["Dy", 0.202, 0.3655, 0.2078], ["Dy", 0.3675, 0.5811, 0.7026], ["O", 0.8777, 0.5115, 0.1245], ["O", 0.0006, 0.8445, 0.7142], ["O", 0.4588, 0.5232, 0.8613], ["O", 0.4371, 0.1358, 0.4129], ["Dy", 0.536, 0.3676, 0.7707], ["O", 0.6009, 0.7291, 0.2438], ["La", 0.7603, 0.9415, 0.0962], ["O", 0.2576, 0.9818, 0.9477], ["La", 0.6539, 0.4998, 0.482], ["Dy", 0.7634, 0.6513, 0.1746], ["Dy", 0.9896, 0.1422, 0.0701], ["O", 0.3861, 0.037, 0.1606], ["Dy", 0.8545, 0.5224, 0.7515], ["O", 0.1142, 0.1711, 0.9111], ["La", 0.3991, 0.8755, 0.8614], ["Dy", 0.8949, 0.689, 0.4805], ["O", 0.4995, 0.2426, 0.6259], ["O", 0.4159, 0.7329, 0.0188], ["O", 0.9149, 0.2825, 0.1774], ["O", 0.6959, 0.6928, 0.5148], ["O", 0.9825, 0.9202, 0.9657], ["O", 0.7163, 0.4197, 0.6584], ["La", 0.351, 0.1383, 0.7114], ["O", 0.5784, 0.9241, 0.9862], ["Dy", 0.9764, 0.9142, 0.3188], ["O", 0.2583, 0.6805, 0.5933], ["O", 0.1294, 0.6677, 0.0886], ["O", 0.7798, 0.1155, 0.4659], ["O", 0.0412, 0.1126, 0.6709], ["O", 0.7449, 0.1361, 0.6843], ["O", 0.6451, 0.2862, 0.8876], ["O", 0.153, 0.4127, 0.0233], ["La", 0.2844, 0.5757, 0.9785], ["La", 0.5926, 0.084, 0.5464], ["Dy", 0.1086, 0.6817, 0.7218], ["Dy", 0.0942, 0.2202, 0.5218], ["O", 0.7608, 0.9079, 0.7544], ["O", 0.3899, 0.2585, 0.8556], ["O", 0.5649, 0.8878, 0.5201], ["La", 0.8857, 0.9994, 0.6118], ["O", 0.1326, 0.9041, 0.2063], ["Dy", 0.0126, 0.5317, 0.0049], ["La", 0.2981, 0.1693, 0.0159], ["O", 0.2362, 0.2726, 0.6263], ["O", 0.6477, 0.5279, 0.0647], ["O", 0.5213, 0.4203, 0.3646], ["O", 0.804, 0.3408, 0.4085], ["O", 0.848, 0.8696, 0.4698], ["O", 0.3869, 0.2814, 0.1722], ["La", 0.0997, 0.3314, 0.7958], ["Dy", 0.5094, 0.1492, 0.2406], ["O", 0.8248, 0.8197, 0.2417], ["O", 0.1983, 0.5209, 0.7886], ["O", 0.9239, 0.4065, 0.8838], ["Dy", 0.135, 0.8447, 0.0294], ["O", 0.1553, 0.1762, 0.1577], ["O", 0.2155, 0.2675, 0.3786], ["O", 0.4728, 0.4746, 0.6045], ["La", 0.1846, 0.6749, 0.2848], ["Dy", 0.813, 0.2802, 0.585], ["La", 0.111, 0.9902, 0.7983], ["O", 0.6559, 0.2606, 0.1908], ["La", 0.4615, 0.8518, 0.1759], ["O", 0.6328, 0.0002, 0.264], ["O", 0.2786, 0.9478, 0.6831], ["O", 0.9594, 0.6012, 0.6237], ["La", 0.7668, 0.3371, 0.0286], ["O", 0.511, 0.0178, 0.7378], ["Dy", 0.9186, 0.4397, 0.2898], ["O", 0.9005, 0.0466, 0.2091], ["La", 0.4985, 0.4482, 0.1791], ["O", 0.066, 0.0524, 0.4248], ["O", 0.2177, 0.7562, 0.8678], ["O", 0.0948, 0.4861, 0.2987], ["O", 0.9715, 0.6421, 0.8618], ["La", 0.6648, 0.0833, 0.8555], ["Dy", 0.6832, 0.8402, 0.3744], ["La", 0.5959, 0.6648, 0.9378], ["Dy", 0.644, 0.7883, 0.6637], ["O", 0.8111, 0.5787, 0.3491], ["Dy", 0.7915, 0.1795, 0.2901], ["O", 0.9814, 0.3347, 0.6225], ["O", 0.3346, 0.8242, 0.34], ["O", 0.8097, 0.1274, 0.999], ["O", 0.038, 0.7464, 0.3804], ["Dy", 0.8716, 0.7958, 0.8548], ["O", 0.3189, 0.5223, 0.1814], ["La", 0.3591, 0.837, 0.5373], ["O", 0.7671, 0.7539, 0.0141]]}, "run_times": ["r²SCAN and HSE06 on the channel's crystal in our DFT code (4 atoms): 11 s on 16 vCPUs (Intel Xeon).", "melt, quench and vibrations of the glass with PET-MAD, 6 runs (95 atoms): 1,650 to 1,878 s each on 4 vCPUs (AMD EPYC).", "r²SCAN relaxation of the glass in our DFT code, 6 runs (95 atoms): 185 to 616 s each on 16 vCPUs (AMD EPYC, Intel Xeon).", "levels of the glass in our DFT code, once with HSE06 and twice with dielectric-dependent PBE0, 6 runs (95 atoms): 263 to 731 s each on 16 vCPUs (AMD EPYC, Intel Xeon).", "melt and quench of the insulator on the channel with PET-MAD, 10 runs (277 atoms): 744 to 3,292 s each on 16 vCPUs (AMD EPYC, Intel Xeon).", "r²SCAN relaxation of the stack in our DFT code, 10 runs (367 atoms): 502 to 929 s each on 16 vCPUs (AMD EPYC, Intel Xeon)."]}